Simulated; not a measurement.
{"formula": "RbCdZrF7", "space_group": "Cmcm", "property": "Seebeck coefficient against doping and temperature", "of": {"carriers": "holes"}, "method": {"name": "Boltzmann equation at a constant relaxation time, on r²SCAN's bands with spin–orbit coupling", "program": "The DFT code and BoltzTraP2 26.3.1", "known_error": "In our only tests with gaps over 1 eV in r²SCAN, on three oxides and TiCoSb, whose gaps reach 2.2 eV, it fell short of all 14 measured coefficients, typically by a third. Our checks add no k-points between the lines that a note describes, so a value can occasionally be off by several times what they show, above all where many bands cross near an edge, as in a supercell."}, "notes": ["Each mass is that of one parabolic band with as many holes and the same conductivity or Seebeck coefficient.", "While one sign of carrier conducts, the coefficient depends on how the relaxation time changes with energy, and not on its length. The second set of values has scattering in proportion to the density of states, which in doped crystals missed measurements by more, nearly always falling short, and sometimes had the wrong sign.", "Doping only moves the Fermi level in the static crystal's bands, which is crude at 10²¹ per cm³. Phonon drag and polarons are left out, and whether the crystal can be so doped or so heated isn't calculated.", "The remaining notes are on the crystal's structure and ground state.", "The gap of a halide in r²SCAN is typically 25 to 35% too narrow, by our tests."], "caution": "Some of these results are doubtful; see the notes after them.", "structure": {"cell": {"a": 6.825, "b": 11.088, "c": 8.524}, "sites": [["Rb", "4a", 0, 0, 0], ["Cd", "4c", 0, 0.3082, 0.25], ["Zr", "4c", 0, 0.6939, 0.25], ["F", "4c", 0, 0.51, 0.25], ["F", "8f", 0, 0.2948, 0.5132], ["F", "8g", 0.1775, 0.8498, 0.25], ["F", "8g", 0.2047, 0.1419, 0.25]], "relaxed_in": "r²SCAN", "starting_structure": "a calculated one from the Materials Project"}, "values": {"net_doping_per_cm3": [1e+18, 1e+19, 1e+20, 1e+21], "seebeck_coefficient_microvolt_per_K": {"300 K": [798, 600, 401, 199], "600 K": [811, 613, 414, 210], "900 K": [824, 626, 427, 224]}, "seebeck_coefficient_with_scattering_by_density_of_states_microvolt_per_K": {"300 K": [778, 580, 381, 181], "600 K": [805, 607, 408, 205], "900 K": [840, 642, 443, 244]}, "seebeck_coefficient_by_axis_microvolt_per_K": {"a": {"300 K": [822, 623, 424, 222], "600 K": [823, 624, 425, 221], "900 K": [832, 634, 435, 232]}, "b": {"300 K": [773, 575, 376, 173], "600 K": [795, 596, 397, 193], "900 K": [805, 607, 408, 204]}, "c": {"300 K": [812, 614, 416, 216], "600 K": [833, 634, 435, 233], "900 K": [983, 785, 588, 400]}}, "conductivity_over_relaxation_time_1e18_per_ohm_m_s": {"300 K": [0.0013, 0.013, 0.13, 1.2], "600 K": [0.00073, 0.0073, 0.073, 0.68], "900 K": [0.00051, 0.0051, 0.051, 0.47]}, "conductivity_over_relaxation_time_by_axis_1e18_per_ohm_m_s": {"a": {"300 K": [0.002, 0.02, 0.2, 1.9], "600 K": [0.0013, 0.013, 0.13, 1.2], "900 K": [0.00093, 0.0093, 0.093, 0.88]}, "b": {"300 K": [0.0019, 0.019, 0.19, 1.6], "600 K": [0.0009, 0.009, 0.089, 0.8], "900 K": [0.00058, 0.0058, 0.058, 0.52]}, "c": {"300 K": [3.8e-05, 0.00038, 0.0037, 0.035], "600 K": [2.4e-05, 0.00024, 0.0023, 0.022], "900 K": [2.3e-05, 0.00023, 0.0023, 0.023]}}, "fermi_level_below_the_valence_band_top_eV": {"300 K": [-0.2, -0.14, -0.08, -0.02], "600 K": [-0.44, -0.32, -0.2, -0.07], "900 K": [-0.68, -0.5, -0.32, -0.14]}, "conductivity_mass_in_electron_masses": {"300 K": [22, 22, 22, 24], "600 K": [38, 38, 39, 42], "900 K": [55, 55, 55, 59]}, "seebeck_mass_in_electron_masses": {"300 K": [11, 11, 10, 9.5], "600 K": [5.9, 5.9, 5.8, 5.2], "900 K": [4.3, 4.3, 4.3, 3.9]}, "highest_power_factor_over_relaxation_time_1e10_W_per_m_K2_s": {"300 K": 4.8, "600 K": 3.0, "900 K": 2.4}, "doping_at_that_power_factor_per_cm3": {"300 K": 1e+21, "600 K": 1e+21, "900 K": 1e+21}, "seebeck_coefficient_at_that_power_factor_microvolt_per_K": {"300 K": 199, "600 K": 210, "900 K": 224}, "gap_of_these_bands_eV": 6.12}, "ground_state": {"method": "r²SCAN", "program": "dft", "energy_above_hull_meV_per_atom": 2, "magnetic_order": "none"}, "notes_on_the_results": {"notes": ["The holes are so heavy that they may hop rather than move in bands, which the calculation assumes.", "The bands have a gap of 6.12 eV, against a gap of 6.13 eV without spin–orbit coupling.", "Within 0.3 eV of their top, the valence bands have maxima at Γ (one valley), at the zone-boundary point k = (0, 0, 0.5) (one valley, 0.01 eV lower) and at a point near k = (0.51, 0.01, 0.5) (2 valleys, 0.04 eV lower). Here k is in the reciprocal axes of the conventional cell. Valleys with a barrier of under 15 meV between them count as one. Where two bands cross, the interpolation can make the crossing look like a valley.", "The sums count the calculated bands' states within 1.2 eV of the band edges, with BoltzTraP2's limit on the Fermi function's argument (fd._FD_XMAX) set to 60. For the second set, our script finds the mean squared velocity at each energy in bins of 0.005 meV, on up to eight randomly shifted k-meshes.", "BoltzTraP2 interpolated the bands from 216 k-points that symmetry leaves distinct, and misses further points near the edges by about 1 meV. The crystal's lattice planes lie up to 8.5 Å apart, so each k-point near a band edge was put on a line of 12 across the zone, at right angles to those planes. As a check, the sums were repeated with lines of half as many, and with a Fourier series that is smoother from one line to the next, each time with other random shifts. That changes the given tables of Seebeck coefficients and conductivities by 4% or less, with a coefficient's size taken as at least 86 μV/K and at most 500.", "The values without an axis are for grains of all orientations side by side. It can conduct under 5% as well along c as it does at best, so the coefficient there is of little use.", "The highest power factor is sought among the dopings of 10¹⁷ to 10²¹ per cm³ that give the coefficient the carriers' own sign, and leave the Fermi level within 0.5 eV of the gap. At 300, 600 and 900 K it is still rising at one of those limits."]}, "run_times": {"this_property": ["r²SCAN+SOC single point with band energies, 3 runs (20 atoms, 36 k-points): from 15 s (bands at 32 k-points) to 19 s (bands at 53 k-points) on 16 vCPUs, summing to 50 s.", "r²SCAN+SOC single point with band energies (20 atoms, 36 k-points, bands at 157 k-points): 2.3 min on 16 vCPUs (Intel Xeon).", "BoltzTraP2, band interpolation and Boltzmann transport, 3 runs (20 atoms, 22 bands): from 30 s (216 irreducible k-points) to 34 s (123 irreducible k-points) on 4 vCPUs (AMD EPYC), summing to 97 s.", "BoltzTraP2, band interpolation and search for valleys (20 atoms, 22 bands, 65 irreducible k-points): 3 s on 4 vCPUs (AMD EPYC).", "Together these used 56 vCPU-minutes."]}}